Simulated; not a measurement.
{"title": "Co-reactant's ligand exchange, on hydroxylated anatase TiO₂(001), with 4.7 terminal OH per nm²: first TiI₄ binds at O–H and loses I as HI; and in this step H₂O replaces the grafted group's I with OH, releasing HI", "sort": "co-reactant's ligand exchange", "process": "Steps of this sort occur in a co-reactant's half-cycle of atomic layer deposition. These molecules and this surface are one of many combinations that were calculated for comparison, and need not be a working process.", "equation": "O–TiI₃* + H₂O → O–TiI₂(OH)* + HI", "notation": "A star marks what is bound to the surface. The atoms before a grafted atom count the surface's hydrogens that its ligands have taken, and it may be bonded to more.", "surface": "hydroxylated anatase TiO₂(001), with 4.7 terminal OH per nm², carrying the product of O–H* + TiI₄ → O–TiI₃* + HI. Its Ti atom is bonded to one O and one OH of the face's own", "molecules": ["TiI₄, titanium tetraiodide", "H₂O, water", "HI, hydrogen iodide"], "series": [{"series": "on several surfaces: first TiI₄ binds at X–H and loses I as HI; and in this step H₂O replaces the grafted group's I with OH, releasing HI", "what_changes": "the surface", "here": "hydroxylated anatase TiO₂(001), with 4.7 terminal OH per nm²"}, {"series": "on hydroxylated anatase TiO₂(001), with 4.7 terminal OH per nm²: first TiL₄ binds at O–H and loses L as HL; and in this step H₂O replaces the grafted group's L with OH, releasing HL", "what_changes": "the ligand L", "here": "I"}], "method": {"slab": "The slab was cut from the bulk crystal, with 4 trilayers, of which the lowest 2 are held. Split water has opened every third row of its Ti–O–Ti bridges, at places that were sought with the learned potential PET-MAD and ranked in r²SCAN+rVV10. Its back has the same ending, which is held too. The cell has r²SCAN+rVV10's own lattice constants. The spacing of the opened rows is this cell's, and the slab leaves out the real clean face's reconstruction. One OH in six gives no hydrogen bond. For this record DFT relaxed all but the 63 held atoms of the slab's 129 (Ti₃₇H₁₁O₇₈I₃), in a periodic cell of 11.33 by 11.33 Å at 90° (1.28 nm²) that is 30 Å high.", "dft": "Plane-wave PAW DFT in our DFT code, with a cutoff of 540 eV (around which the plane waves fade out), a 2×2 mesh of k-points shifted from Γ by 0.5 and 0.5 of a step, Gaussian smearing of 0.01 eV and a dipole correction. Each gas is one molecule in a box, at the same cutoff. Structures were converged on r²SCAN+rVV10's own forces, to 0.03 eV/Å unless a doubt says otherwise, by our optimiser, in which a learned potential only chooses the next point. Each energy is then a single point with a search for lower electronic states, magnetic ones included. The values in HSE06-D3(BJ), rev-vdW-DF2, RPBE and ωB97M-V are such single points on r²SCAN+rVV10's structures, and not those methods' own minima or saddles. RPBE has no dispersion term, so can put a state that dispersion binds, as it does a large adsorbed molecule, far too high.", "search": "Paths were searched with the potential PET-MAD (PET-MAD-S 1.6, learned from r²SCAN without spin), with D3(BJ) added. From 10 choices of reacting atoms it relaxed 213 poses with the bonds half made, tried to climb from 39 of them to saddles, and drove the bonds from 20 other starts, and found 11 paths, repeats included. The choices were of these sorts: at the grafted Ti, with the molecule's hydrogen going straight to the I; at the grafted Ti, with the molecule's proton passed on by an OH bonded to one Ti; at the grafted Ti, with the molecule's proton passed on by an OH bonded to two Ti. A second learned potential made 173 further searches for saddles and relaxed 200 poses of the adsorbed gas. 5 of the lowest paths were then tried in DFT. The record gives one that runs downhill from the gas if there is one, and otherwise the lowest, preferring those without side reactions. Each saddle has a negative curvature in DFT, and was followed down on both sides. A lower path, or another reaction altogether, may exist. Any barrier between the gas and the path's start wasn't searched for in DFT.", "zero_point_terms": "They are harmonic, from the vibrations of 11 atoms at and around the reacting bonds, with all the others held. Each is for r²SCAN+rVV10's own states, and needn't suit a method whose value is between others.", "warnings": "The optimiser's points go through the program's interface for dynamics, which can warn of a trajectory's energy whenever the search jumps to an unrelated structure. A real change of electronic state at a given structure shows against its single point, and is then listed as a doubt."}, "known_errors": ["This sort of step missed our check against measurements. Against 4 measured apparent activation energies, of silanes with silica's OH and of water with Al–CH₃, with zero-point terms added, r²SCAN+rVV10 was off by 0.27 eV on average (31% of their mean size), and too low in 2. On the same structures the error was 0.26 eV (30%) in HSE06-D3(BJ), 0.28 eV (33%) in rev-vdW-DF2, 0.48 eV (56%) in RPBE. Of 5 differences over 0.3 eV between those cases, r²SCAN+rVV10 had the right sign in 3, and was off by 0.45 eV (55%) on average. One reference was measured in supercritical CO₂, and one is our slope through two measured rates. No barrier of a metal precursor, or on a nitride, was checked. As a rough test of energies, one molecule's ligand exchanges in r²SCAN+rVV10 released this share of a whole cycle's measured heat, which includes the film's condensation: 72% for Al₂O₃.", "In 97 random steps of this kind, searched with one potential, a second search with twice the tries found a path more than 0.1 eV lower, or one with no barrier, in 16, where barriers averaged 0.9 eV. Three slower ones hadn't ended, and neither search can find a mechanism that wasn't among its routes.", "On our structures, mostly of non-metals, VASP's single points repeated 133 of r²SCAN+rVV10's barriers to 0.008 eV on average (1% of their mean size), and 159 reaction energies to 0.012 eV (1%). A finer k-mesh moved such values by under 0.01 eV on average (under 1%), and by 0.17 eV at most.", "Energies are electronic ones, extrapolated to no smearing, with no zero-point, thermal or entropy terms and no spin–orbit coupling. They hold for this slab and coverage, and the slab's size wasn't varied for this case."], "doubts": ["Some of these results are doubtful; see the notes after them."], "reacting_bonds": {"site_and_mechanism": "at the grafted Ti, with the molecule's proton passed on by an OH bonded to two Ti", "bonds_to_form": ["Ti126–O130", "H131–O116", "H121–I128"], "bonds_to_break": ["O130–H131", "O116–H121"], "bonds_free_to_break_or_stay": ["Ti126–I128"]}, "outcome": "Three saddles were found on the path.", "values": [{"quantity": "barrier, for a part of the step", "definition": "The energy of saddle 1 less that of the adsorbed complex. It's the path's largest rise from a minimum to a later saddle. The path itself starts 0.46 eV above the latter, and no barrier between those two was calculated.", "eV": {"r²SCAN+rVV10": 1.0, "HSE06-D3(BJ)": 0.99, "rev-vdW-DF2": 0.87, "RPBE": 0.63}, "agreement": "The slab's 3 methods with dispersion span 0.13 eV, or 13% of r²SCAN+rVV10's value.", "zero_point_term_to_add_eV": {"r²SCAN+rVV10": -0.03}}, {"quantity": "saddle's energy from the gas, for a part of the step", "definition": "The energy of saddle 1 less that of the reactants apart. It's negative where the saddle lies below the gas's level.", "eV": {"r²SCAN+rVV10": -0.01, "HSE06-D3(BJ)": 0.04, "rev-vdW-DF2": 0.04, "RPBE": 0.35}, "agreement": "The slab's 3 methods with dispersion lie on both sides of zero, and span 0.05 eV.", "zero_point_term_to_add_eV": {"r²SCAN+rVV10": 0.08}}, {"quantity": "reverse barrier, for a part of the step, out of an earlier well", "definition": "The energy of saddle 1 less that of intermediate 3. It's the largest such rise on the way back from the path's end. Intermediate 3 comes before the step's own change is complete, and from the path's end back to it the largest rise is only 0.01 eV in r²SCAN+rVV10.", "eV": {"r²SCAN+rVV10": 0.55, "HSE06-D3(BJ)": 0.56, "rev-vdW-DF2": 0.53, "RPBE": 0.67}, "agreement": "The slab's 3 methods with dispersion span 0.03 eV, or 5% of r²SCAN+rVV10's value.", "zero_point_term_to_add_eV": {"r²SCAN+rVV10": -0.01}}, {"quantity": "largest rise", "definition": "Each method's own largest rise from one state to a later one, between the reactants and the products, among the states that it calculated. In r²SCAN+rVV10 it's from the adsorbed complex to saddle 1.", "eV": {"r²SCAN+rVV10": 1.0, "HSE06-D3(BJ)": 1.06, "rev-vdW-DF2": 0.87, "RPBE": 0.63}, "agreement": "The slab's 3 methods with dispersion span 0.19 eV, or 19% of r²SCAN+rVV10's value.", "zero_point_term_to_add_eV": {"r²SCAN+rVV10": -0.03}}, {"quantity": "adsorption energy", "definition": "The energy of the adsorbed complex less that of the reactants apart. It's negative where the gas binds, before it reacts. Only places near the reacting sites were searched.", "eV": {"r²SCAN+rVV10": -1.01, "HSE06-D3(BJ)": -0.95, "rev-vdW-DF2": -0.82, "RPBE": -0.28}, "agreement": "The slab's 3 methods with dispersion agree on the sign, and span 0.19 eV, or 19% of r²SCAN+rVV10's value. RPBE, without dispersion, has the same sign as r²SCAN+rVV10.", "zero_point_term_to_add_eV": {"r²SCAN+rVV10": 0.11}}, {"quantity": "reaction energy", "definition": "The energy of the products apart less that of the reactants apart. It's negative where the step releases energy. The surface after was relaxed from this path's end, and may not be in its lowest form.", "eV": {"r²SCAN+rVV10": -0.03, "HSE06-D3(BJ)": 0.11, "rev-vdW-DF2": -0.01, "RPBE": -0.04}, "agreement": "The slab's 3 methods with dispersion lie on both sides of zero, and span 0.14 eV.", "zero_point_term_to_add_eV": {"r²SCAN+rVV10": -0.08}}, {"quantity": "reaction energy to the lowest product found", "definition": "The same equation's energy, to the lowest product of a separate search over sites and conformers, which a learned potential proposed and DFT relaxed. No path to that product was calculated. This case's series take this value. Its route or site, before it relaxed: at the grafted Ti, with the molecule's proton passed on by an OH bonded to one Ti. In it O118 is bonded to H131 and Ti104; Ti126 is bonded to O123, O130, O116, I129 and I128; O130 is bonded to H132, Ti126 and Ti105; H131 is bonded to O118. It's the lower of the two in r²SCAN+rVV10, but in RPBE the product of the plain reaction energy lies lower.", "eV": {"r²SCAN+rVV10": -0.34, "HSE06-D3(BJ)": -0.09, "rev-vdW-DF2": -0.27, "RPBE": -0.01}, "agreement": "The slab's 3 methods with dispersion agree on the sign, and span 0.25 eV, or 74% of r²SCAN+rVV10's value."}, {"quantity": "reaction energy before anything leaves", "definition": "The energy of the path's end less that of the reactants apart.", "eV": {"r²SCAN+rVV10": -0.04, "HSE06-D3(BJ)": 0.01, "rev-vdW-DF2": -0.07, "RPBE": 0.1}, "agreement": "The slab's 3 methods with dispersion lie on both sides of zero, and span 0.08 eV. RPBE, without dispersion, has the opposite sign to r²SCAN+rVV10.", "zero_point_term_to_add_eV": {"r²SCAN+rVV10": -0.06}}, {"quantity": "desorption energy of what leaves", "definition": "The energy of the products apart less that of the path's end. It includes the surface's relaxation afterwards, and no barrier to it was searched for.", "eV": {"r²SCAN+rVV10": 0.0, "HSE06-D3(BJ)": 0.1, "rev-vdW-DF2": 0.06, "RPBE": -0.15}, "agreement": "The slab's 3 methods with dispersion span 0.10 eV.", "zero_point_term_to_add_eV": {"r²SCAN+rVV10": -0.02}}], "notes": ["Where two minima follow each other on the path, the saddle between them wasn't located. They can differ in conformation or in bonding.", "No rate is given, since the barrier or the vibrations that were calculated don't support one."], "states": {"about": "All of these are r²SCAN+rVV10's, unless a key names another method. An atom's number is its place in the cell, and a bonded neighbour is any atom within about 1.3 times the sum of the covalent radii, which at a saddle can be a mere contact. Energies count from the surface before the step, with any arriving gas far away. An imaginary wavenumber is from DFT's curvature along a direction that the optimiser's model gave, so its size is a lower limit. Stiff vibrations are the harmonic ones above 1300 cm⁻¹, of the atoms around the reacting bonds alone. A slab's gap and edges are those of the whole thin slab at its k-points, surface states and underside included, so they aren't the material's own. Those points omit Γ, so they can overstate even the slab's gap, and serve only to compare states. Where a molecule has no bound empty level, its LUMO is a state of its box. The dipole is the whole cell's, and is positive where its positive end is on top.", "in_order": [{"state": "the surface before the step", "is": "a minimum", "lengths_Å": {"H121–I128": 3.71, "O116–H121": 0.97, "Ti126–I128": 2.55}, "stiff_vibrations_per_cm": [3647], "bonded_neighbours_Å": {"O116": "H121 0.97, Ti105 1.93, Ti126 2.08", "H121": "O116 0.97", "Ti126": "O123 1.82, O116 2.08, I128 2.55, I129 2.68, I127 2.68", "I128": "Ti126 2.55"}, "bader_charges_e": {"O116": -1.22, "H121": 0.61, "Ti126": 1.95, "I128": -0.38}, "gap_eV": {"r²SCAN+rVV10": 1.2, "HSE06-D3(BJ)": 1.93}, "band_edges_from_the_vacuum_eV": {"r²SCAN+rVV10": {"highest_filled": -6.67, "lowest_empty": -5.47}, "HSE06-D3(BJ)": {"highest_filled": -7.06, "lowest_empty": -5.14}}, "dipole_e_Å": -0.4}, {"state": "the arriving gas", "is": "a molecule of H₂O", "lengths_Å": {"O130–H131": 0.96}, "stiff_vibrations_per_cm": [1642, 3811, 3913], "bonded_neighbours_Å": {"O130": "H131 0.96, H132 0.96", "H131": "O130 0.96"}, "bader_charges_e": {"O130": -1.13, "H131": 0.57}, "homo_lumo_gap_eV": {"r²SCAN+rVV10": 7.22, "HSE06-D3(BJ)": 7.97}}, {"state": "the adsorbed complex", "is": "a minimum off the path, the lowest that was found with the gas whole, which may lie at another site", "energy_eV": -1.01, "lengths_Å": {"O130–H131": 0.98, "O130–Ti100": 2.16, "H131–I127": 2.61}, "stiff_vibrations_per_cm": [1601, 3459, 3765, 3806], "bonded_neighbours_Å": {"Ti100": "O109 1.83, O91 1.91, O113 1.93, O94 1.93, O83 1.98, O130 2.16", "I127": "Ti126 2.77", "O130": "H132 0.96, H131 0.98, Ti100 2.16", "H131": "O130 0.98"}, "bader_charges_e": {"Ti100": 2.38, "I127": -0.57, "O130": -1.19, "H131": 0.62, "sum over the atoms from the gas": 0.04}, "gap_eV": {"r²SCAN+rVV10": 1.57, "HSE06-D3(BJ)": 2.32}, "dipole_e_Å": -0.19, "other_bonds_since_the_reactants": "Ti100–O130 formed"}, {"state": "the path's start", "is": "a minimum", "energy_eV": -0.54, "lengths_Å": {"Ti126–O130": 3.86, "H131–O116": 3.0, "H121–I128": 3.15, "O130–H131": 0.97, "O116–H121": 1.01, "Ti126–I128": 2.65}}, {"state": "saddle 1", "is": "a saddle", "energy_eV": -0.01, "lengths_Å": {"Ti126–O130": 2.66, "H131–O116": 3.19, "H121–I128": 3.18, "O130–H131": 0.97, "O116–H121": 0.97, "Ti126–I128": 2.73}, "angles_deg": {"H131–O130–Ti126": 105, "I128–Ti126–O130": 71, "O130–H131–O116": 44, "H121–O116–H131": 36, "O116–H121–I128": 87, "Ti126–I128–H121": 50}, "imaginary_wavenumber_per_cm": 72, "stiff_vibrations_per_cm": [1579, 3601, 3687, 3794], "bonded_neighbours_Å": {"O116": "H121 0.97, Ti105 1.91, Ti126 2.14", "H121": "O116 0.97", "Ti126": "O123 1.80, O116 2.14, I127 2.65, I129 2.71, I128 2.73", "I128": "Ti126 2.73", "O130": "H132 0.97, H131 0.97", "H131": "O130 0.97"}, "bader_charges_e": {"O116": -1.22, "H121": 0.63, "Ti126": 1.98, "I128": -0.5, "O130": -1.21, "H131": 0.61}, "gap_eV": {"r²SCAN+rVV10": 0.87, "HSE06-D3(BJ)": 1.58}, "dipole_e_Å": -0.11}, {"state": "intermediate 1", "is": "a minimum", "energy_eV": -0.1, "lengths_Å": {"Ti126–O130": 2.2, "H131–O116": 3.22, "H121–I128": 2.75, "O130–H131": 0.97, "O116–H121": 0.97, "Ti126–I128": 2.86}}, {"state": "intermediate 2", "is": "a minimum", "energy_eV": -0.55, "lengths_Å": {"Ti126–O130": 2.15, "H131–O116": 2.76, "H121–I128": 2.44, "O130–H131": 1.0, "O116–H121": 0.98, "Ti126–I128": 2.84}}, {"state": "saddle 2", "is": "a saddle", "energy_eV": -0.35, "lengths_Å": {"Ti126–O130": 2.16, "H131–O116": 2.4, "H121–I128": 2.5, "O130–H131": 0.98, "O116–H121": 0.98, "Ti126–I128": 2.75}, "angles_deg": {"H131–O130–Ti126": 122, "I128–Ti126–O130": 86, "O130–H131–O116": 93, "H121–O116–H131": 94, "O116–H121–I128": 131, "Ti126–I128–H121": 67}, "imaginary_wavenumber_per_cm": 40, "stiff_vibrations_per_cm": [1596, 3403, 3516, 3727], "bonded_neighbours_Å": {"O116": "H121 0.98, Ti105 1.81", "H121": "O116 0.98", "Ti126": "O123 1.75, O130 2.16, I127 2.61, I129 2.74, I128 2.75", "I128": "Ti126 2.75", "O130": "H132 0.97, H131 0.98, Ti126 2.16", "H131": "O130 0.98"}, "bader_charges_e": {"O116": -1.16, "H121": 0.59, "Ti126": 1.98, "I128": -0.53, "O130": -1.24, "H131": 0.66}, "gap_eV": {"r²SCAN+rVV10": 1.21, "HSE06-D3(BJ)": 1.92}, "dipole_e_Å": -0.23, "other_bonds_since_the_reactants": "O116–Ti126 parted"}, {"state": "intermediate 3", "is": "a minimum", "energy_eV": -0.56, "lengths_Å": {"Ti126–O130": 2.16, "H131–O116": 1.66, "H121–I128": 2.88, "O130–H131": 0.99, "O116–H121": 0.97, "Ti126–I128": 2.65}, "stiff_vibrations_per_cm": [1627, 3181, 3668, 3783], "bonded_neighbours_Å": {"O116": "H121 0.97, Ti105 1.82", "H121": "O116 0.97", "Ti126": "O123 1.75, O130 2.16, I127 2.61, I128 2.65, I129 2.69", "I128": "Ti126 2.65", "O130": "H132 0.96, H131 0.99, Ti126 2.16", "H131": "O130 0.99"}, "bader_charges_e": {"O116": -1.18, "H121": 0.61, "Ti126": 1.96, "I128": -0.49, "O130": -1.24, "H131": 0.65}, "gap_eV": {"r²SCAN+rVV10": 1.2, "HSE06-D3(BJ)": 1.91}, "dipole_e_Å": -0.34, "other_bonds_since_the_reactants": "O116–Ti126 parted"}, {"state": "intermediate 4", "is": "a minimum", "energy_eV": -0.15, "lengths_Å": {"Ti126–O130": 1.8, "H131–O116": 1.0, "H121–I128": 2.11, "O130–H131": 1.62, "O116–H121": 1.06, "Ti126–I128": 5.21}, "other_bonds_since_the_reactants": "O116–Ti126 parted"}, {"state": "saddle 3", "is": "a saddle", "energy_eV": -0.03, "lengths_Å": {"Ti126–O130": 1.79, "H131–O116": 0.99, "H121–I128": 1.73, "O130–H131": 1.72, "O116–H121": 1.49, "Ti126–I128": 5.16}, "angles_deg": {"H131–O130–Ti126": 92, "I128–Ti126–O130": 66, "O130–H131–O116": 163, "H121–O116–H131": 102, "O116–H121–I128": 179, "Ti126–I128–H121": 34}, "imaginary_wavenumber_per_cm": 156, "stiff_vibrations_per_cm": [3221, 3310], "bonded_neighbours_Å": {"O116": "H131 0.99, Ti105 1.84", "H121": "I128 1.73", "Ti126": "O123 1.77, O130 1.79, I127 2.56, I129 2.60", "I128": "H121 1.73", "O130": "H132 0.99, Ti126 1.79", "H131": "O116 0.99"}, "bader_charges_e": {"O116": -1.17, "H121": 0.22, "Ti126": 2.02, "I128": -0.26, "O130": -1.19, "H131": 0.63}, "gap_eV": {"r²SCAN+rVV10": 1.32, "HSE06-D3(BJ)": 2.09}, "dipole_e_Å": -0.34, "other_bonds_since_the_reactants": "O116–Ti126 parted"}, {"state": "the path's end", "is": "a minimum", "energy_eV": -0.04, "lengths_Å": {"Ti126–O130": 1.79, "H131–O116": 0.98, "H121–I128": 1.65, "O130–H131": 1.75, "O116–H121": 1.84, "Ti126–I128": 5.3}, "stiff_vibrations_per_cm": [1934, 3205, 3388], "bonded_neighbours_Å": {"O116": "H131 0.98, Ti105 1.81", "H121": "I128 1.65", "Ti126": "O123 1.77, O130 1.79, I127 2.57, I129 2.60", "I128": "H121 1.65", "O130": "H132 0.99, Ti126 1.79", "H131": "O116 0.98"}, "bader_charges_e": {"O116": -1.17, "H121": 0.06, "Ti126": 2.03, "I128": -0.07, "O130": -1.19, "H131": 0.62}, "gap_eV": {"r²SCAN+rVV10": 1.71, "HSE06-D3(BJ)": 2.48}, "dipole_e_Å": -0.22, "other_bonds_since_the_reactants": "O116–Ti126 parted"}, {"state": "the surface after the step", "is": "a minimum", "lengths_Å": {"Ti126–O130": 1.76, "H131–O116": 0.97, "O130–H131": 2.73}, "stiff_vibrations_per_cm": [3287, 3769], "bonded_neighbours_Å": {"O116": "H131 0.97, Ti105 1.91, Ti126 2.13", "Ti126": "O130 1.76, O123 1.83, O116 2.13, I127 2.65, I129 2.68", "O130": "H132 0.99, Ti126 1.76", "H131": "O116 0.97"}, "bader_charges_e": {"O116": -1.21, "Ti126": 2.1, "O130": -1.13, "H131": 0.61}, "gap_eV": {"r²SCAN+rVV10": 1.45, "HSE06-D3(BJ)": 2.19}, "band_edges_from_the_vacuum_eV": {"r²SCAN+rVV10": {"highest_filled": -6.92, "lowest_empty": -5.47}, "HSE06-D3(BJ)": {"highest_filled": -7.33, "lowest_empty": -5.14}}, "dipole_e_Å": -0.4}, {"state": "the leaving gas", "is": "a molecule of HI", "lengths_Å": {"H121–I128": 1.61}, "stiff_vibrations_per_cm": [2320], "bonded_neighbours_Å": {"H121": "I128 1.61", "I128": "H121 1.61"}, "bader_charges_e": {"H121": -0.06, "I128": 0.06}, "homo_lumo_gap_eV": {"r²SCAN+rVV10": 5.62, "HSE06-D3(BJ)": 6.2}}]}, "structures": {"about": "Positions in Å of the reacting groups and the atoms that hold them, with the vacuum along +z. The slab is periodic in its plane, so two bonded atoms may be printed a cell apart. The minima and saddles are r²SCAN+rVV10's.", "the path's start": "Ti105 -0.01 6.02 15.57; O116 -0.10 5.30 17.32; H121 -0.28 6.05 17.98; O123 0.06 2.86 16.59; Ti126 0.24 3.49 18.28; I127 0.95 1.15 19.27; I128 2.13 4.81 19.57; I129 -1.99 3.75 19.67; O130 -0.66 7.15 19.08; H131 0.09 7.14 19.69; H132 -1.38 6.72 19.57", "saddle 1": "Ti105 -0.01 6.01 15.56; O116 -0.16 5.16 17.27; H121 -0.37 5.82 17.95; O123 0.05 2.70 16.78; Ti126 0.20 3.40 18.42; I127 1.44 1.24 19.33; I128 2.29 4.85 19.41; I129 -2.08 2.59 19.66; O130 -0.77 5.49 19.76; H131 -0.09 5.72 20.41; H132 -1.58 5.26 20.24", "saddle 2": "Ti105 0.00 6.11 15.52; O116 -0.02 5.18 17.07; H121 0.31 5.63 17.86; O123 -0.13 2.54 16.93; Ti126 -0.10 2.86 18.65; I127 1.64 1.01 19.27; I128 1.42 4.75 19.93; I129 -2.05 1.28 19.73; O130 -1.73 4.25 18.85; H131 -2.15 4.68 18.06; H132 -2.46 3.94 19.41", "saddle 3": "Ti105 0.02 6.09 15.50; O116 0.17 5.32 17.17; H121 0.94 6.17 18.12; O123 -0.14 2.46 16.99; Ti126 -0.70 2.73 18.65; I127 1.34 3.03 20.16; I128 1.86 7.18 19.19; I129 -2.05 0.65 19.42; O130 -1.74 4.18 18.65; H131 -0.61 5.07 17.72; H132 -2.52 4.54 18.16", "the path's end": "Ti105 0.02 6.10 15.51; O116 0.15 5.25 17.11; H121 1.04 6.36 18.27; O123 -0.14 2.43 17.01; Ti126 -0.68 2.76 18.66; I127 1.38 3.13 20.15; I128 1.90 7.34 19.28; I129 -2.02 0.68 19.47; O130 -1.77 4.18 18.66; H131 -0.63 5.08 17.68; H132 -2.53 4.55 18.14"}, "notes_on_the_results": {"doubts": ["O130–H131 parted between intermediate 3 and intermediate 4, where no saddle was located, so the saddles given are those of other parts of the step.", "The path's start lies 0.46 eV above the adsorbed complex. No path up to it was converged, so a higher saddle may lie there. Or a much easier way may start from that complex.", "Intermediate 4 lies 0.41 eV above intermediate 3. No path up to it was converged, so a higher saddle may lie there.", "In the adsorbed complex, from which the barrier counts, the gas is bonded to Ti100 and not to the reacting site. It binds there by 1.01 eV in r²SCAN+rVV10, so much of that value may be its release, and not the reaction's own barrier."]}, "run_times": ["search for the lowest product with the learned potential PET-MAD and D3(BJ), 2 runs (131 to 132 atoms): 618 to 805 s each on 16 vCPUs (AMD EPYC).", "first guesses at the step's saddles with the learned potential PET-MAD and D3(BJ), 2 runs (131 to 132 atoms): 688 to 1,080 s each on 16 vCPUs (AMD EPYC, Intel Xeon).", "relaxations with a learned potential, and not DFT, 3 runs (129 to 132 atoms): 22 to 53 s each on one shared H100.", "checks of the proposed structures with the learned potential PET-MAD and D3(BJ), 3 runs (131 to 132 atoms): 67 to 416 s each on 8 vCPUs (AMD EPYC, Intel Xeon).", "r²SCAN+rVV10 relaxation in our DFT code, with the learned potential PET-MAD choosing the steps, 15 runs (126 to 132 atoms): 74 to 776 s each on 16 vCPUs (AMD EPYC, Intel Xeon).", "r²SCAN+rVV10 single point in our DFT code, with a search for lower electronic states, 24 runs (126 to 132 atoms): 214 to 943 s each on 16 vCPUs (AMD EPYC, AMD EPYC 9755, Intel Xeon, Intel Xeon Platinum 8375C).", "r²SCAN+rVV10 relaxation of a molecule in our DFT code, with the learned potential PET-MAD choosing the steps, 3 runs (2 to 5 atoms): 12 to 42 s each on 8 vCPUs (AMD EPYC, Intel Xeon).", "r²SCAN+rVV10 single point of a molecule in our DFT code, with a search for lower electronic states, 3 runs (2 to 5 atoms): 15 to 99 s each on 8 vCPUs (AMD EPYC, AMD EPYC 9755, Intel Xeon).", "search for the step's paths with the learned potential PET-MAD and D3(BJ) (132 atoms): 6,760 s on 16 vCPUs (Intel Xeon).", "searches for saddles and their ends with a learned potential, and not DFT, 3 runs (132 atoms): 36 to 272 s each on one shared H100.", "turning groups about their bonds, with no energies: 4 s on 4 vCPUs (AMD EPYC).", "r²SCAN+rVV10 search for saddles and their ends in our DFT code, with the learned potential PET-MAD choosing the steps (132 atoms): 7,077 s on 16 vCPUs (AMD EPYC).", "rev-vdW-DF2 single point in our DFT code, with a search for lower electronic states, 3 runs (129 to 132 atoms): 266 to 444 s each on 16 vCPUs (AMD EPYC, Intel Xeon).", "RPBE single point in our DFT code, with a search for lower electronic states, 3 runs (129 to 132 atoms): 220 to 497 s each on 16 vCPUs (Intel Xeon).", "HSE06-D3(BJ) single point in our DFT code, with a search for lower electronic states, 3 runs (129 to 132 atoms): 37 to 40 s each on one H100.", "ωB97M-V single point in our DFT code, with a search for lower electronic states, 2 runs (130 to 132 atoms): 101 to 108 s each on one H100.", "rev-vdW-DF2 single point of a molecule in our DFT code, with a search for lower electronic states, 2 runs (2 to 3 atoms): 11 to 33 s each on 8 vCPUs (AMD EPYC, Intel Xeon).", "RPBE single point of a molecule in our DFT code, with a search for lower electronic states, 2 runs (2 to 3 atoms): 6 to 26 s each on 8 vCPUs (AMD EPYC, Intel Xeon).", "HSE06-D3(BJ) single point of a molecule in our DFT code, with a search for lower electronic states, 2 runs (2 to 3 atoms): 12 s each on 8 vCPUs (AMD EPYC).", "rev-vdW-DF2 single points on 6 structures in our DFT code, with a search for lower electronic states (132 atoms): 1,237 s on 16 vCPUs (Intel Xeon).", "RPBE single points on 6 structures in our DFT code, with a search for lower electronic states (132 atoms): 1,180 s on 16 vCPUs (AMD EPYC).", "HSE06-D3(BJ) single points on 6 structures in our DFT code, with a search for lower electronic states (132 atoms): 218 s on one H100.", "r²SCAN+rVV10 force constants by finite differences in our DFT code, 8 runs (129 to 132 atoms): 1,567 to 2,807 s each on 16 vCPUs (AMD EPYC, Intel Xeon).", "r²SCAN+rVV10 force constants by finite differences in our DFT code, 2 runs (2 to 3 atoms): 35 to 74 s each on 8 vCPUs (AMD EPYC, Intel Xeon)."]}